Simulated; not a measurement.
{"formula": "La6Ru2Sn", "space_group": "C2/m", "property": "optical response and colour of a metal", "method": {"name": "r²SCAN", "program": "dft", "known_error": "In our tests on 21 metals, its reflectance near 633 nm missed the measured one by 4 percentage points in the median, but by 19 to 28 in copper, TiN and AuAl₂, and in an earlier test by 38 in VN."}, "notes": ["The spectrum is that of independent particles, without local fields or spin–orbit coupling. The free electrons' damping isn't calculated, but taken as 0.1 eV. The transitions between bands are smeared by 0.1 eV, and their lifetimes, which would smooth peaks and dips, are left out.", "A reflectance is a flat surface's at normal incidence, and the colour is that of its mirror reflection in daylight. They and ε are means over polarisations. The film is free-standing and has that mean ε, and the sunlight is AM1.5G. The sphere is far smaller than the wavelength, and a value for a range is a mean over photon energy.", "r²SCAN misplaces the f levels of La, so the transitions from or to them are unreliable.", "The lowest plasmon is taken as the first energy at which ε₁ rises through zero with an ε₂ under 2, or under 5 if that zero is sharp. The strongest peak of energy loss can lie far higher. Over 8 eV ε₁ often grazes zero, so the plasmon can be many eV wide, and another zero could have counted. Its energy hasn't been tested against measurement."], "structure": {"cell": {"a": 11.306, "b": 4.998, "c": 9.435, "beta": 96.1}, "sites": [["La", "4i", 0.0967, 0, 0.3621], ["La", "4i", 0.297, 0, 0.8881], ["La", "4i", 0.3961, 0, 0.3208], ["Ru", "4i", 0.2605, 0, 0.6279], ["Sn", "2a", 0, 0, 0]], "relaxed_in": "r²SCAN", "starting_structure": "a calculated one from the Alexandria database"}, "values": {"unscreened_plasma_energy_of_free_electrons_eV": 2.7, "least_unscreened_plasma_energy_over_polarisations_eV": 2.39, "polarisation_of_plasmon_and_onset": "in the direction in which the crystal conducts best", "lowest_plasmon_eV": 11.37, "interband_onset_eV": null, "reflectance_percent": {"450 nm": 54, "550 nm": 54, "633 nm": 56, "650 nm": 56}, "permittivity_at_633_nm": {"ε1": -0.13, "ε2": 23}, "interband_ε2": {"0.5 eV": 81, "0.75 eV": 45, "1 eV": 37, "1.25 eV": 29, "1.5 eV": 27, "2 eV": 23, "3 eV": 16, "5 eV": 7.1}, "plasmonic_quality_−ε1/ε2_at_633_nm": 0.01, "colour_CIELAB": {"L*": 79, "a*": 1, "b*": 1, "C*": 2}, "sunlight_absorbed_by_an_opaque_piece_percent": 42, "daylight_through_a_10_nm_film_percent": 22, "width_of_hyperbolic_range_eV": 0.0, "absorption_of_a_small_sphere_in_water_um2_per_um3": {"400 to 700 nm": 14, "700 to 1350 nm": 4.8}, "mean_interband_ε2_from_800_to_2500_nm": 40}, "ground_state": {"method": "r²SCAN", "program": "dft", "energy_above_hull_meV_per_atom": 77, "magnetic_order": "none"}, "notes_on_the_results": {"notes": ["The free electrons' plasma energy is 2.70 eV (3.0 at 41° from a, 2.7 along b and 2.4 at 35° from c). The plasmon is given for light polarised in the direction in which the crystal conducts best. With the transitions between bands, the lowest plasmon lies at 11.37 eV, where that polarisation's ε₁ rises through zero and ε₂, with the free electrons' part, is 0.65.", "For light polarised in the direction in which the crystal conducts best, the ε₂ of the transitions between bands is already over 1 at 0.3 eV, the lowest energy that is looked at, so no onset is given. A clear window, in which it stays under 1 just above the plasmon, is looked for only where the plasmon lies under 5 eV.", "At 633 nm, by axis, ε is −6.2 + 22i at 27° from c, 2.3 + 23i along b and 3.6 + 23i at 20° from a. Depending on the polarisation, the reflectance runs from 55 to 60%, a contrast of 5 points.", "The absorption of a small sphere of it in water has no strong, clear peak between 0.5 and 5 eV, but rises to 75 μm² per μm³ by 5 eV. The sphere's plasmon needs ε₁ near −3.5 and a small ε₂.", "From 0.79 eV to 2.83 eV, ε₁ is negative for one polarisation and positive for another, and that is the widest of several such stretches. But to count as hyperbolic it has to be larger in size than ε₂ in both, and no such range is 0.05 eV wide. Within that stretch it comes nearest at 1.56 eV, where ε is −8.9 + 29i at 37° from c and 7.5 + 24i at 31° from a."]}, "run_times": {"this_property": ["r²SCAN single point with independent-particle optics (9 atoms, 240 k-points, 211 bands, k·p interpolation between the k-points): 4.5 min on 4 vCPUs (Intel Xeon)."]}}